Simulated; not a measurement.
{"material": "Cu(001) on CoSi(110) (FeSi structure)", "family": "metal films on silicides and a germanide", "design": {"metal": "Cu(001)", "substrate": "CoSi(110)"}, "interface": "Cu(001) on CoSi(110) (FeSi structure)", "metal_structure": "fcc", "model": "A clean film on a clean face, at 0 K. It is strained to a common cell with at least six of its atoms to a layer, and never to a smaller one or a multiple of that, even where the two lattices match, so it usually meets the face at many different sites. The work of adhesion is the work to part them, or twice the metal's surface energy if that is less. The contact angle follows from it by the Young–Dupré equation.", "method": "r²SCAN+rVV10 with PAW at 450 eV, in the DFT code. The learned potential PET-MAD searched for the face's reconstruction and the film's placing, and DFT relaxed the lowest that it found, with the ceramic's lower half held and the film's outer layers rigid. There is no dipole correction. Each material's crystal and surface energy, and an insulator's band edges, were calculated once beforehand, and aren't among this design's timed runs.", "check_against_measurements": {"summary": "No measurement of wetting was found for these crystals, so the values are unchecked. On insulating oxides and halides, the same method's changes were 0.73 J/m² off, against 0.84 for predicting none.", "properties": {}}, "caution": "Some of these results are doubtful; see the notes after them.", "work_of_adhesion_J_per_m2": 3.18, "work_to_part_J_per_m2": 3.18, "work_to_part_before_sides_relax_J_per_m2": 3.73, "work_to_part_by_PET_MAD_J_per_m2": 2.71, "given_back_as_sides_relax_J_per_m2": {"film": 0.44, "ceramic": 0.11}, "contact_angle_degrees": 55, "metal_surface_energy_J_per_m2": 2.02, "ceramic_surface_energy_mean_of_both_faces_J_per_m2": 2.45, "first_layer_above_highest_ceramic_atom_angstrom": 1.47, "first_layer_to_nearest_ceramic_atom": {"Cu–Si": {"least_angstrom": 2.19, "mean_angstrom": 2.39, "film_atoms": 9, "film_atoms_near_the_least": 8, "near_means_within_angstrom": 0.35}, "Cu–Co": {"least_angstrom": 2.51, "mean_angstrom": 2.65, "film_atoms": 9, "film_atoms_near_the_least": 9, "near_means_within_angstrom": 0.35}}, "in_the_top_angstrom_of_a_cell_of_the_bare_face": "2 Si and 1 Co", "area_angstrom2": 54.2, "film_principal_strains": [0.0033, -0.0541], "angle_as_laid_between_film_shortest_in_plane_bond_and_face_shortest_repeat_degrees": 35.3, "k_mesh": [4, 4, 1], "crystals": ["CoSi is indexed in P213, with a = 4.376 Å, as DFT relaxed it. It started from the Crystallography Open Database's entry 1010036, which PET-MAD relaxed first."], "structure_relaxed_by_PET_MAD": {"cell_angstrom": [[-6.188, 4.376, 0.0], [-6.188, -4.376, 0.0], [0.0, 0.0, 26.893]], "elements": ["Si", "Si", "Co", "Co", "Si", "Si", "Co", "Co", "Co", "Co", "Co", "Co", "Si", "Si", "Si", "Si", "Si", "Si", "Co", "Co", "Si", "Si", "Co", "Co", "Co", "Co", "Co", "Co", "Si", "Si", "Si", "Si", "Si", "Si", "Co", "Co", "Si", "Si", "Co", "Co", "Co", "Co", "Co", "Co", "Si", "Si", "Si", "Si", "Cu", "Cu", "Cu", "Cu", "Cu", "Cu", "Cu", "Cu", "Cu", "Cu", "Cu", "Cu", "Cu", "Cu", "Cu", "Cu", "Cu", "Cu", "Cu", "Cu", "Cu", "Cu", "Cu", "Cu", "Cu", "Cu", "Cu", "Cu", "Cu", "Cu", "Cu", "Cu", "Cu", "Cu", "Cu", "Cu"], "positions_angstrom": [[-9.147, -1.719, 5.5], [-2.959, -1.719, 5.5], [-2.418, 0.489, 6.094], [-8.607, 0.489, 6.094], [-6.723, -2.634, 6.042], [-6.723, 1.741, 6.042], [-6.255, -0.49, 6.728], [-6.255, 3.885, 6.728], [-4.607, 1.748, 6.892], [-4.607, -2.628, 6.892], [-8.393, -1.712, 7.656], [-8.393, 2.664, 7.656], [-10.289, -0.392, 7.426], [-4.101, -0.392, 7.426], [-1.541, 0.422, 8.167], [-7.729, 0.422, 8.167], [-6.16, -1.776, 8.536], [-6.16, 2.6, 8.536], [-5.522, 0.472, 9.136], [-5.522, -3.904, 9.136], [-3.682, 1.784, 9.112], [-3.682, -2.592, 9.112], [-9.282, -0.456, 9.768], [-3.094, -0.456, 9.768], [-7.724, -2.642, 10.025], [-7.732, 1.732, 10.031], [-5.301, 2.655, 10.657], [-5.293, -1.716, 10.665], [-7.148, -0.397, 10.679], [-0.964, -0.407, 10.665], [-4.656, 0.405, 11.259], [-10.836, 0.42, 11.264], [-9.298, -1.777, 11.615], [-3.102, -1.758, 11.675], [-2.432, 0.469, 12.173], [-8.625, 0.479, 12.178], [-6.736, -2.561, 12.265], [-6.75, 1.794, 12.319], [-6.189, -0.454, 12.892], [-6.181, 3.924, 12.836], [-4.62, 1.7, 13.067], [-4.618, -2.67, 13.119], [-8.43, -1.718, 13.684], [-8.392, 2.708, 13.781], [-10.325, -0.461, 13.805], [-4.094, -0.379, 13.864], [-1.401, 0.539, 14.211], [-7.772, 0.384, 14.246], [-8.013, 1.526, 16.124], [-10.268, 2.49, 15.697], [-11.631, 0.512, 15.625], [-12.321, -1.792, 15.05], [-12.073, 4.283, 15.656], [-13.522, 2.146, 15.904], [-14.688, -0.276, 16.049], [-9.3, -0.618, 15.916], [-16.32, 1.519, 15.52], [-6.174, 1.416, 17.701], [-8.323, 2.856, 17.983], [-9.814, 0.975, 17.732], [-11.033, -1.062, 17.626], [-10.391, 4.314, 17.664], [-11.82, 2.421, 17.67], [-13.056, 0.394, 17.744], [-13.825, 3.903, 17.736], [-15.165, 1.868, 17.741], [-7.975, 1.167, 19.612], [-10.038, 2.626, 19.612], [-11.413, 0.681, 19.612], [-12.788, -1.264, 19.612], [-12.1, 4.084, 19.612], [-13.476, 2.139, 19.612], [-14.851, 0.194, 19.612], [-9.35, -0.778, 19.612], [-16.914, 1.653, 19.612], [-6.256, 1.41, 21.393], [-8.319, 2.869, 21.393], [-9.694, 0.924, 21.393], [-11.069, -1.021, 21.393], [-10.382, 4.327, 21.393], [-11.757, 2.382, 21.393], [-13.132, 0.438, 21.393], [-13.819, 3.841, 21.393], [-15.194, 1.896, 21.393]]}, "structure_relaxed_by_DFT": {"cell_angstrom": [[-6.188, 4.376, 0.0], [-6.188, -4.376, 0.0], [0.0, 0.0, 26.893]], "elements": ["Si", "Si", "Co", "Co", "Si", "Si", "Co", "Co", "Co", "Co", "Co", "Co", "Si", "Si", "Si", "Si", "Si", "Si", "Co", "Co", "Si", "Si", "Co", "Co", "Co", "Co", "Co", "Co", "Si", "Si", "Si", "Si", "Si", "Si", "Co", "Co", "Si", "Si", "Co", "Co", "Co", "Co", "Co", "Co", "Si", "Si", "Si", "Si", "Cu", "Cu", "Cu", "Cu", "Cu", "Cu", "Cu", "Cu", "Cu", "Cu", "Cu", "Cu", "Cu", "Cu", "Cu", "Cu", "Cu", "Cu", "Cu", "Cu", "Cu", "Cu", "Cu", "Cu", "Cu", "Cu", "Cu", "Cu", "Cu", "Cu", "Cu", "Cu", "Cu", "Cu", "Cu", "Cu"], "positions_angstrom": [[-9.147, -1.719, 5.5], [-2.959, -1.719, 5.5], [-2.418, 0.489, 6.094], [-8.607, 0.489, 6.094], [-6.723, -2.634, 6.042], [-6.723, 1.741, 6.042], [-6.255, -0.49, 6.728], [-6.255, 3.885, 6.728], [-4.607, 1.748, 6.892], [-4.607, -2.628, 6.892], [-8.393, -1.712, 7.656], [-8.393, 2.664, 7.656], [-10.289, -0.392, 7.426], [-4.101, -0.392, 7.426], [-1.541, 0.422, 8.167], [-7.729, 0.422, 8.167], [-6.16, -1.776, 8.536], [-6.16, 2.6, 8.536], [-5.522, 0.472, 9.136], [-5.522, -3.904, 9.136], [-3.682, 1.784, 9.112], [-3.682, -2.592, 9.112], [-9.282, -0.456, 9.768], [-3.094, -0.456, 9.768], [-7.728, -2.634, 10.036], [-7.733, 1.742, 10.041], [-5.3, 2.656, 10.663], [-5.291, -1.714, 10.663], [-7.152, -0.394, 10.669], [-0.967, -0.401, 10.664], [-4.658, 0.407, 11.254], [-10.837, 0.427, 11.26], [-9.302, -1.778, 11.614], [-3.105, -1.76, 11.669], [-2.445, 0.466, 12.18], [-8.634, 0.476, 12.17], [-6.737, -2.562, 12.245], [-6.753, 1.798, 12.295], [-6.194, -0.455, 12.882], [-6.183, 3.927, 12.842], [-4.617, 1.69, 13.076], [-4.619, -2.67, 13.12], [-8.433, -1.71, 13.684], [-8.386, 2.703, 13.777], [-10.33, -0.455, 13.785], [-4.102, -0.394, 13.845], [-1.416, 0.546, 14.195], [-7.768, 0.392, 14.225], [-8.02, 1.517, 16.092], [-10.267, 2.474, 15.675], [-11.656, 0.513, 15.57], [-12.309, -1.816, 15.036], [-12.074, 4.266, 15.617], [-13.542, 2.138, 15.891], [-14.682, -0.282, 16.021], [-9.315, -0.617, 15.894], [-16.316, 1.504, 15.499], [-6.166, 1.416, 17.653], [-8.32, 2.851, 17.938], [-9.812, 0.975, 17.696], [-11.048, -1.047, 17.583], [-10.384, 4.312, 17.617], [-11.818, 2.42, 17.629], [-13.062, 0.397, 17.706], [-13.819, 3.904, 17.689], [-15.177, 1.88, 17.712], [-7.974, 1.169, 19.558], [-10.036, 2.628, 19.558], [-11.411, 0.683, 19.558], [-12.787, -1.262, 19.558], [-12.099, 4.086, 19.558], [-13.474, 2.142, 19.558], [-14.849, 0.197, 19.558], [-9.349, -0.776, 19.558], [-16.912, 1.655, 19.558], [-6.255, 1.412, 21.338], [-8.317, 2.871, 21.338], [-9.692, 0.926, 21.338], [-11.068, -1.019, 21.338], [-10.38, 4.329, 21.338], [-11.755, 2.385, 21.338], [-13.13, 0.44, 21.338], [-13.818, 3.843, 21.338], [-15.193, 1.898, 21.338]]}, "notes_on_the_results": {"known_limit": "The work to part is the strained film's, while the metal's surface energy is the unstrained one. The contact angle, the cap on the work of adhesion and any interface energy therefore mix the two, and may be biased where the strain changes the film's area by over 5%, as it does in this cell. The size of that bias wasn't calculated. "}, "run_times": ["search of a film's placings with PET-MAD (84 atoms): 73 s on 16 vCPUs (AMD EPYC).", "r²SCAN+rVV10 relaxation of a slab, 5 runs (36 to 84 atoms): 23 to 785 s each on 16 vCPUs (AMD EPYC, Intel Xeon)."]}